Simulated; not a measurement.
{"formula": "Bi2O2(TeO3)", "space_group": "Aem2", "property": "refractive index and optical absorption", "method": {"name": "r²SCAN+rVV10 by independent particles, moved to HSE06's gap, without excitons, local fields, phonons or spin–orbit coupling", "program": "dft", "known_error": "In our tests on 54 crystals with direct gaps over 1.2 eV, it missed the refractive index measured below the gap by 3% on average, while Abbe numbers were about a quarter too high, and absorption near the edge was often only half the measured."}, "notes": ["Local fields would lower the index and the absorption most for light polarised perpendicular to its layers. In our tests on four layered semiconductors, that index less the one within the layers was 0.2 to 0.6 too high, so a large birefringence may be half the real one, and a small one many times too small or of the wrong sign. If p, d or f levels of Bi and Te form a band edge, spin–orbit coupling mixes them, which can brighten a weak or forbidden transition, though not one that parity forbids, and can shrink the spread between polarisations.", "The onsets share the error of HSE06's gap. In our tests on 150 semiconductors to which it gave 1 to 4 eV, HSE06 missed the measured gap by 0.3 eV on average, and was up to about 1 eV too narrow in ionic ones.", "Coordinates of k are in the reciprocal axes of the conventional cell.", "The remaining notes are on the crystal's structure and ground state.", "Without spin–orbit coupling, a wide gap in r²SCAN+rVV10 of an oxide of Bi is typically within about 10% of the measured edge of absorption."], "caution": "Some of these results are doubtful; see the notes after them.", "values": {"refractive_index_at_long_wavelengths": 2.25, "electronic_permittivity": 5.06, "refractive_index_at_589_nm": 2.34, "refractive_index_at_589_nm_by_polarisation": {"along a": 2.32, "along b": 2.32, "along c": 2.38}, "birefringence_at_long_wavelengths": 0.047, "birefringence_at_589_nm": 0.056, "abbe_number": 19, "onset_of_direct_absorption_at_1_per_μm_eV": 3.46, "onset_above_band_gap_eV": 0.32, "onset_of_direct_absorption_at_10_per_μm_eV": 4.22, "direct_absorption_at_589_nm_per_μm": 0, "efficiency_of_an_ideal_solar_cell_0.5_μm_thick_by_direct_absorption_percent": 1.8}, "measured": ["Measured: refractive index 2.36 (smirnite, at 589 nm, middle principal value).", "Measured: refractive index 2.46 (smirnite, at 589 nm, greatest principal value).", "Measured: refractive index 2.35 (smirnite, at 589 nm, least principal value)."], "structure": {"cell": {"a": 11.542, "b": 16.442, "c": 5.497}, "sites": [["Bi", "4c", 0.1208, 0.25, 0], ["Bi", "4c", 0.3763, 0.25, 0.4822], ["Bi", "8d", 0.1088, 0.085, 0.4682], ["Te", "8d", 0.3685, 0.0797, 0.9602], ["O", "4a", 0, 0, 0.2671], ["O", "4c", 0.2095, 0.25, 0.3492], ["O", "8d", 0.0186, 0.1606, 0.1884], ["O", "8d", 0.2349, 0.0454, 0.1216], ["O", "8d", 0.2965, 0.1593, 0.7682], ["O", "8d", 0.4336, 0.1449, 0.2061]], "relaxed_in": "r²SCAN+rVV10", "starting_structure": "a measured one from the Crystallography Open Database"}, "ground_state": {"method": "r²SCAN+rVV10", "program": "dft", "energy_above_hull_meV_per_atom": 0, "magnetic_order": "none"}, "notes_on_the_results": {"notes": ["Every transition is moved up by 0.66 eV, which makes the least direct gap 3.14 eV, as in HSE06. That is also its band gap.", "The transition across r²SCAN+rVV10's least direct gap, at the zone-boundary point k = (0.5, 1, 0), is weak: its Kane energy 2|p|²/m is 0.28 eV, as a mean over polarisations (0.84 along a, 0.00 along b and 0.00 along c). The first transition at that point whose mean Kane energy is 1 eV or more lies 2.10 eV higher.", "Direct absorption that is under 1 per μm, but can still matter in a thick piece, begins at the least direct gap of 3.14 eV.", "Some polarisation reaches 1 per μm at 3.20 eV, and at 3.91 eV all of them do, a spread of 0.70 eV. By axis, it is first reached at 3.20 eV along a, 3.91 eV along b and 3.37 eV along c.", "Up to 10 eV, the mean ε₂, smoothed, has a peak of 7.5 at 6.2 eV.", "Sunlight (AM1.5G) offers 1.2 mA/cm² above the band gap of 3.14 eV, of which a film 500 nm thick on a mirror, with no reflection at its front, absorbs 0.7. With only the radiative loss of a perfect absorber with that gap, a film's efficiency would be 1.8%.", "Spin–orbit coupling, which is left out, narrows the least direct gap by 0.07 eV, and may move the onsets by as much."]}, "run_times": {"this_property": ["HSE06 single point with band energies (32 atoms, 24 k-points, bands at 1 k-point): 53 s on 32 vCPUs (AMD EPYC).", "r²SCAN+rVV10 single point with independent-particle optics, 2 runs (32 atoms, 45 k-points): 30 s (1 k-point for the optics, 48 empty bands) and 6.5 min (106 empty bands) on 16 vCPUs (AMD EPYC).", "Together these used 2.3 vCPU-hours."]}}